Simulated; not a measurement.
{"formula": "Mo3Rh3Pt2", "space_group": "Pmmm", "property": "plasma frequency and Fermi velocity", "method": {"name": "r²SCAN", "program": "The DFT code and BoltzTraP2 26.3.1", "known_error": "In our tests on 28 metals, its plasma frequencies missed the measured ones by 13% in the median and were mostly too high, most of all in the magnets Fe and FeSn, at 1.7 and 2.6 times the measured."}, "notes": ["BoltzTraP2 interpolated the bands from 1956 irreducible k-points. The sums over the Fermi surface are at 300 K, without spin–orbit coupling. The plasma frequency is Drude's, unscreened. All electrons are taken to have one mean free path λ, which isn't calculated. Correlations that make electrons heavier are left out."], "values": {"plasma_frequency_eV": 4.35, "rms_fermi_velocity_1e5_m_per_s": 3.65, "resistivity_times_mean_free_path_1e-16_ohm_m2": 10.8, "lowest_plasma_frequency_eV": 3.98, "highest_plasma_frequency_eV": 4.54, "resistivity_times_mean_free_path_along_best_axis_1e-16_ohm_m2": 10.1, "resistivity_times_mean_free_path_along_worst_axis_1e-16_ohm_m2": 12.1}, "structure": {"cell": {"a": 3.859, "b": 3.981, "c": 7.611}, "sites": [["Mo", "1a", 0, 0, 0], ["Mo", "2s", 0.5, 0, 0.2477], ["Rh", "1c", 0, 0, 0.5], ["Rh", "1f", 0.5, 0.5, 0], ["Rh", "1h", 0.5, 0.5, 0.5], ["Pt", "2r", 0, 0.5, 0.25]], "relaxed_in": "r²SCAN", "starting_structure": "a calculated one from the Alexandria database"}, "ground_state": {"method": "r²SCAN", "program": "dft", "energy_above_hull_meV_per_atom": 63, "magnetic_order": "none"}, "notes_on_the_results": {"notes": ["The plasma frequency is 4.54 eV along b, 4.51 along a and 3.98 along c, with a root mean square of 4.35. On their own k-mesh, these sums have 0.79 states per eV and atom at the Fermi level.", "The resistivity times λ is 10.1 × 10⁻¹⁶ Ω m² along b, 10.2 along a and 12.1 along c, with a harmonic mean of 10.8."]}, "run_times": {"this_property": ["r²SCAN single point with band energies (8 atoms, 392 k-points, bands at 123 k-points): 19 s on 4 vCPUs (AMD EPYC).", "r²SCAN single point with band energies, 7 runs (8 atoms, 392 k-points): from 9 s (bands at 300 k-points) to 19 s (bands at 978 k-points) on 16 vCPUs (AMD EPYC), summing to 94 s.", "BoltzTraP2, band interpolation and Boltzmann transport, 4 runs (8 atoms, 11 bands): from 5 s (123 irreducible k-points) to 23 s (1,956 irreducible k-points) on 4 vCPUs (AMD EPYC), summing to 42 s.", "Together these used 29 vCPU-minutes."]}}